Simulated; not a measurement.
{"formula": "Co(VO)2(PO4)2", "space_group": "P2_1/c", "property": "electronic permittivity and Born charges", "method": {"name": "HSE06 perturbation theory, with the ions held, on the structure from r²SCAN+U (U = 2.3 eV on Co and 1 eV on V), in its magnetic order", "program": "dft", "known_error": "In our tests of HSE06 on 15 magnetic insulators, beside four in which it gave no value or didn't finish, the electronic permittivity was typically 6% from the measured one, and no crystal's mean error was much over 10%, except in two compounds of Eu, whose values were 20 and 51% too high."}, "notes": ["The indices and the reflectance, at normal incidence, hold well below the gap and above the vibrations, and the polarisability is by Clausius and Mossotti's relation. A single permittivity is a mean over directions, and the single index and the reflectance follow from the mean electronic permittivity. The principal indices are listed lowest first, and the birefringence is their spread.", "Tensors have x along a and y in the plane of a and b, and a Born tensor is that of the atom at its site's listed position, with a row for each direction of the field. An element's sites are numbered in the structure's order.", "The structure's stability wasn't tested in HSE06.", "The remaining notes are on the crystal's structure and ground state.", "In our tests on oxides, the gap in r²SCAN with a U missed measured ones by 0.5 eV on average, and was about as often too wide as too narrow.", "r²SCAN+U can choose the wrong magnetic order, or give one to a crystal that really has none."], "values": {"electronic_permittivity": 3.63, "refractive_index": 1.9, "principal_refractive_indices": [1.823, 1.865, 2.021], "birefringence": 0.198, "reflectance_below_the_gap": 0.097, "electronic_polarisability_Å3_per_formula_unit": 19.0, "electronic_permittivity_tensor": [[3.58, 0, 0.22], [0, 3.32, 0], [0.22, 0, 3.98]], "born_charges_e": [{"site": "Co", "mean": 2.33, "tensor": [[1.99, 0.06, -0.1], [0.09, 2.5, -0.46], [0.13, 0.16, 2.51]]}, {"site": "V", "mean": 4.55, "tensor": [[4.39, -0.09, 0.59], [-0.35, 3.62, -0.31], [0.37, -0.35, 5.64]]}, {"site": "P", "mean": 4.41, "tensor": [[4.84, 0.51, 0.01], [-0.2, 4.19, 0.06], [0.14, 0.26, 4.19]]}, {"site": "O1", "mean": -2.07, "tensor": [[-3.0, -0.73, 0.07], [-0.79, -1.99, -0.29], [-0.03, -0.19, -1.23]]}, {"site": "O2", "mean": -1.97, "tensor": [[-1.28, 0.1, 0.41], [-0.06, -2.44, -0.73], [0.37, -0.87, -2.19]]}, {"site": "O3", "mean": -2.02, "tensor": [[-1.03, -0.25, -0.67], [-0.18, -0.97, 0.08], [-0.46, -0.36, -4.05]]}, {"site": "O4", "mean": -2.01, "tensor": [[-1.1, -0.15, -0.05], [0.01, -2.38, -1.17], [0.02, -1.59, -2.55]]}, {"site": "O5", "mean": -2.05, "tensor": [[-3.82, -0.81, -0.32], [-0.56, -1.28, -0.08], [-0.47, -0.19, -1.06]]}]}, "structure": {"cell": {"a": 6.341, "b": 7.333, "c": 7.349, "beta": 89.9}, "sites": [["Co", "2a", 0, 0, 0], ["V", "4e", 0.2592, 0.2203, 0.3304], ["P", "4e", 0.2512, 0.6218, 0.1253], ["O", "4e", 0.0572, 0.7502, 0.6199], ["O", "4e", 0.2245, 0.0055, 0.7923], ["O", "4e", 0.2334, 0.1628, 0.1135], ["O", "4e", 0.2617, 0.5089, 0.9519], ["O", "4e", 0.4434, 0.7451, 0.1448]], "relaxed_in": "r²SCAN+U (U = 2.3 eV on Co and 1 eV on V)", "starting_structure": "a calculated one from the Materials Project"}, "ground_state": {"method": "r²SCAN+U", "program": "dft", "energy_above_hull_meV_per_atom": 0, "magnetic_order": "antiferromagnetic"}, "run_times": {"this_property": ["HSE06 single point (60 atoms, 8 k-points, spin-polarised): 42 min on 16 vCPUs (AMD EPYC).", "HSE06 DFPT permittivity and Born charges with their ground state (60 atoms, 8 k-points, spin-polarised): 1.7 h on 32 vCPUs (AMD EPYC).", "Together these used 66 vCPU-hours."]}}